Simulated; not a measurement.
{"formula": "Gd2Zr2O7", "space_group": "Fd-3m", "property": "refractive index and optical absorption", "method": {"name": "r²SCAN by independent particles, moved to HSE06's gap, without excitons, local fields, phonons or spin–orbit coupling", "program": "dft", "known_error": "We have no test on magnets, and in our tests on 54 other crystals with direct gaps over 1.2 eV, it missed the refractive index measured below the gap by 3% on average."}, "notes": ["In a magnet one shift for all transitions is crude, and those within an ion's own shell, which colour many such crystals, are missing. r²SCAN misplaces the f levels of Gd, so the transitions from or to them are unreliable.", "The remaining notes are on the crystal's structure and ground state.", "The gap in r²SCAN is typically 20 to 30% too narrow, by our tests.", "r²SCAN can choose the wrong magnetic order, or give one to a crystal that really has none."], "caution": "Some of these results are doubtful; see the notes after them.", "values": {"refractive_index_at_long_wavelengths": 2.05, "electronic_permittivity": 4.19, "refractive_index_at_589_nm": 2.08, "abbe_number": 39, "onset_of_direct_absorption_at_1_per_μm_eV": 5.26, "onset_above_band_gap_eV": 0.67, "onset_of_direct_absorption_at_10_per_μm_eV": 5.93, "direct_absorption_at_589_nm_per_μm": 0, "efficiency_of_an_ideal_solar_cell_0.5_μm_thick_by_direct_absorption_percent": 0.0}, "structure": {"origin_choice": 2, "cell": {"a": 10.572}, "sites": [["Gd", "16c", 0, 0, 0], ["Zr", "16d", 0.5, 0.5, 0.5], ["O", "8a", 0.125, 0.125, 0.125], ["O", "48f", 0.4122, 0.125, 0.125]], "relaxed_in": "r²SCAN", "starting_structure": "a calculated one from the Materials Project"}, "ground_state": {"method": "r²SCAN", "program": "dft", "energy_above_hull_meV_per_atom": 19, "magnetic_order": "antiferromagnetic"}, "notes_on_the_results": {"notes": ["Every transition is moved up by 1.05 eV, which makes the least direct gap 4.70 eV, as in HSE06. The band gap in HSE06 is 4.60 eV, and without phonons nothing is absorbed between the two.", "The transition across r²SCAN's least direct gap, at Γ, is weak: its Kane energy 2|p|²/m is 0.05 eV, as a mean over polarisations. That is summed over the 3 transitions within about 0.03 eV of the lowest. The first transition at that point whose mean Kane energy is 1 eV or more lies 1.64 eV higher.", "Direct absorption that is under 1 per μm, but can still matter in a thick piece, begins at the least direct gap of 4.70 eV.", "The polarisations' onsets lie close together: their spread, from where one reaches 1 per μm to where all do, is 0.06 eV.", "Up to 12 eV, the mean ε₂, smoothed, has peaks of 6.1 at 7.9 eV, 6.4 at 9.1 eV and 5.2 at 11.6 eV.", "The order of its spins splits polarisations that the given structure makes alike, so the spread of the onsets is unsure, and the birefringence may owe something to that order.", "The onsets share the error of HSE06's gap. In our tests on crystals other than halides to which it gave 4 to 6 eV, HSE06 missed 14 measured band gaps by 0.4 eV on average, nearly always too narrow, and 28 edges of absorption by as much, either way.", "The remaining notes are on the crystal's structure and ground state.", "Learned potentials relaxed some other structures of this formula and put them higher, and DFT didn't calculate them, so one may still be lower."]}, "run_times": {"this_property": ["HSE06 single point (22 atoms, 16 k-points, spin-polarised): 21 s on 16 vCPUs (AMD EPYC).", "r²SCAN single point with independent-particle optics, 2 runs (22 atoms, 5×5×5 k-mesh, spin-polarised): 27 s (1 k-point for the optics, 106 empty bands) and 9.5 min (133 empty bands) on 16 vCPUs (AMD EPYC).", "Together these used 2.7 vCPU-hours."]}}